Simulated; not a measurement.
{"formula": "AgTaP2O6(P2O7)", "space_group": "P2_12_12_1", "property": "lattice thermal conductivity", "of": {"temperature_K": 300}, "method": {"name": "harmonic phonons by finite displacements in r²SCAN", "program": "Our DFT code for the forces and phonopy 4.13 for the interpolation, with our own scripts for the force constants and sums", "known_error": "In our tests of r²SCAN, 11 of 136 crystals with a measured structure had an imaginary mode, and in 7 crystals whose lowest mode was at 20i to 73i cm⁻¹, VASP's lay within 9 cm⁻¹ of it."}, "notes": ["Wavevectors q are in the reciprocal axes of the conventional cell.", "The values leave out spin–orbit coupling.", "The remaining notes are on the crystal's structure and ground state.", "r²SCAN puts Cu's and Ag's filled d levels too high, so such a compound's gap is typically 0.8 to 1.5 eV too narrow, and can close.", "With spin–orbit coupling a gap in r²SCAN is usually too narrow, so it needn't be nearer the real one than the gap without."], "caution": "Some of these results are doubtful; see the notes after them.", "values": {"conductivity_W_per_m_K": null}, "structure": {"cell": {"a": 7.098, "b": 8.304, "c": 17.458}, "sites": [["Ag", "4a", 0.2084, 0.2131, 0.4794], ["Ta", "4a", 0.2293, 0.777, 0.7144], ["P", "4a", 0.0651, 0.808, 0.4249], ["P", "4a", 0.0866, 0.3975, 0.9246], ["P", "4a", 0.0993, 0.4002, 0.6611], ["P", "4a", 0.0995, 0.8465, 0.1711], ["O", "4a", 0.0066, 0.2805, 0.9893], ["O", "4a", 0.0147, 0.8413, 0.6476], ["O", "4a", 0.0733, 0.5694, 0.9426], ["O", "4a", 0.0766, 0.3008, 0.2818], ["O", "4a", 0.0708, 0.8527, 0.0878], ["O", "4a", 0.0825, 0.8274, 0.8043], ["O", "4a", 0.1063, 0.2673, 0.1239], ["O", "4a", 0.1073, 0.4109, 0.5775], ["O", "4a", 0.1301, 0.5595, 0.7053], ["O", "4a", 0.1593, 0.9622, 0.4118], ["O", "4a", 0.1749, 0.0024, 0.2085], ["O", "4a", 0.1995, 0.6556, 0.4149], ["O", "4a", 0.2426, 0.7118, 0.1989]], "relaxed_in": "r²SCAN", "starting_structure": "a measured one from the Crystallography Open Database"}, "ground_state": {"method": "r²SCAN", "program": "our DFT code", "energy_above_hull_meV_per_atom": 0, "magnetic_order": "none"}, "notes_on_the_results": {"notes": ["No conductivity was calculated, since the Boltzmann equation needs every phonon to be real.", "There are imaginary modes at 3 of the 9 wavevectors that were calculated. The lowest calculated mode is 23i cm⁻¹ at q = (1/3, 1/3, 0). It has 68% of its kinetic energy on O, 15% on Ta and 13% on P. O moves furthest. So the crystal would probably distort at 0 K, unless zero-point motion prevents it. Heat can make such a structure stable, which harmonic phonons can't show.", "The remaining notes are on the crystal's structure and ground state.", "The ground state's band edges weren't searched for again with spin–orbit coupling, so its gap with that may be too wide."]}, "run_times": {"this_property": ["Our DFT code, r²SCAN single point, 745 runs: from 49 s (76 atoms, 32 k-points) to 13 min (228 atoms, 12 k-points) on 16 vCPUs (Intel Xeon), summing to 48 h.", "Our DFT code, r²SCAN DFPT permittivity and Born charges with their ground state (76 atoms, 18 k-points, further k-points of its own for the field's response): 2.8 min on 16 vCPUs (Intel Xeon 6975P-C).", "phonopy, phonon spectrum and thermal properties from given force constants (76 atoms): 24 s on 4 vCPUs (AMD EPYC).", "phonopy, phonon density of states from given force constants (76 atoms): 7 s on 4 vCPUs (AMD EPYC).", "Together these used 763 vCPU-hours."]}}